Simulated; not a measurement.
{"formula": "CsNiI3", "space_group": "P6_3/mmc", "property": "phonon spectrum", "method": {"name": "harmonic phonons by finite displacements in r²SCAN+U+rVV10", "program": "The DFT code for the forces and phonopy 4.13 for the interpolation, with our own scripts for the force constants and sums", "known_error": "In our tests of r²SCAN on magnetic insulators, mostly with a U, the highest optical frequency at Γ, without any longitudinal shift, was typically 1% from the measured one and at worst 35% (17 crystals), and the entropy, which lacks the spins' part, up to 22% too low (4)."}, "notes": ["The force constants are from frozen waves at 6 distinct wavevectors, on a superlattice that is at least 13 Å across.", "Its magnetic state has less symmetry than its space group, as has any distortion that comes with it, which can split modes, and where it makes two kinds of one named point, the softer is listed.", "The LO–TO splitting is from Born charges and ε∞ found by perturbation theory with PBEsol+U, on the crystal as relaxed in PBEsol+U, with a U of 6.2 eV on Ni, so the longitudinal modes and the highest frequency are less sure than the rest.", "The sums over the modes are given whether or not the crystal survives to each temperature, and leave out anharmonicity, thermal expansion and the spins' part.", "An instability between the calculated wavevectors could be missed, as could a weak one to a uniform strain.", "The Debye temperature is that of a Debye spectrum with the same mean frequency, and can lie far from the usual one, which rests on the sound waves.", "The dispersion's lines are in the reciprocal axes of the conventional cell, and run from Γ up to the wave that doubles the primitive cell. A point with * is interpolated, which is least sure for the lowest branches, and can make a real mode imaginary. At ζ = 0 the longitudinal modes have their shift for that direction. The moments make some equivalent directions unlike. Each line is only one of those, and its indices don't say which.", "The values leave out spin–orbit coupling.", "The remaining notes are on the crystal's structure and ground state.", "In our tests on five chlorides and bromides, the gap in r²SCAN with a U was up to 1.5 eV too narrow.", "With spin–orbit coupling a gap in r²SCAN+U+rVV10 is usually too narrow, so it needn't be nearer the real one than the gap without.", "r²SCAN+U+rVV10 can choose the wrong magnetic order, or give one to a crystal that really has none."], "caution": "The crystal's structure or ground state is in some doubt; see the notes after the results.", "values": {"has_imaginary_modes": false, "highest_frequency_cm-1": 176, "optical_frequencies_at_gamma_cm-1": [33, 38, 40, 40, 40, 51, 51, 59, 60, 64, 66, 66, 84, 84, 87, 87, 88, 88, 94, 110, 123, 123, 124, 126, 158, 158, 176], "frequencies_at_zone_boundary_cm-1": {"M": [13, 26, 32, 34, 37, 45, 48, 49, 49, 58, 59, 63, 67, 71, 74, 82, 84, 84, 85, 85, 90, 92, 109, 119, 123, 123, 125, 156, 163, 171], "A": [28, 28, 28, 28, 39, 39, 50, 50, 50, 50, 52, 52, 68, 68, 68, 68, 69, 69, 93, 93, 94, 94, 117, 117, 142, 142, 143, 143, 166, 166], "L": [37, 37, 37, 37, 45, 45, 50, 50, 50, 50, 61, 61, 66, 66, 68, 68, 75, 75, 91, 91, 92, 92, 113, 113, 141, 141, 144, 144, 154, 154]}, "dispersion_cm-1": {"(ζ, 0, 0)": {"ζ = 0": [0, 0, 0, 33, 38, 40, 40, 41, 51, 59, 60, 62, 64, 66, 66, 83, 84, 87, 87, 88, 88, 94, 110, 123, 123, 124, 126, 158, 167, 176], "ζ = 1/4*": [9, 17, 29, 35, 37, 38, 41, 44, 52, 59, 61, 62, 65, 68, 71, 84, 85, 85, 86, 87, 88, 93, 109, 121, 123, 124, 126, 157, 166, 172], "ζ = 1/2": [13, 26, 32, 34, 37, 45, 48, 49, 49, 58, 59, 63, 67, 71, 74, 82, 84, 84, 85, 85, 90, 92, 109, 119, 123, 123, 125, 156, 163, 171]}, "(ζ, ζ, 0)": {"ζ = 0": [0, 0, 0, 33, 38, 40, 40, 41, 51, 59, 60, 62, 64, 66, 66, 83, 84, 87, 87, 88, 88, 94, 110, 123, 123, 124, 126, 158, 167, 176], "ζ = 1/3*": [14, 33, 35, 35, 37, 37, 52, 52, 52, 54, 61, 61, 70, 70, 71, 83, 83, 85, 85, 88, 90, 90, 109, 118, 123, 123, 126, 162, 162, 166], "ζ = 1/2": [13, 26, 32, 34, 37, 45, 48, 49, 49, 58, 59, 63, 67, 71, 74, 82, 84, 84, 85, 85, 90, 92, 109, 119, 123, 123, 125, 156, 163, 171]}, "(0, 0, ζ)": {"ζ = 0": [0, 0, 0, 33, 38, 40, 40, 48, 51, 51, 59, 60, 64, 66, 66, 83, 84, 87, 87, 88, 88, 94, 110, 123, 123, 124, 154, 158, 158, 176], "ζ = 1/4*": [13, 13, 33, 38, 38, 38, 40, 49, 49, 50, 58, 58, 61, 62, 62, 78, 78, 87, 89, 90, 92, 92, 112, 121, 129, 130, 153, 154, 158, 173], "ζ = 1/2": [28, 28, 28, 28, 39, 39, 50, 50, 50, 50, 52, 52, 68, 68, 68, 68, 69, 69, 93, 93, 94, 94, 117, 117, 142, 142, 143, 143, 166, 166]}}, "density_of_states": {"bin_width_cm-1": 10, "percent_of_modes": [0, 1, 3, 12, 10, 11, 12, 5, 11, 7, 2, 5, 5, 3, 3, 5, 4, 1]}, "mean_frequency_cm-1": 81, "mean_frequency_by_element_cm-1": {"Cs": 45, "Ni": 133, "I": 76}, "debye_temperature_of_the_mean_frequency_K": 155, "widest_gap_cm-1": 15, "branch_groups": [{"branches": 22, "range_cm-1": [0, 94], "kinetic_energy_percent": {"I": 69, "Cs": 27}}, {"branches": 8, "range_cm-1": [109, 176], "kinetic_energy_percent": {"Ni": 64, "I": 36}}], "zero_point_energy_meV_per_atom": 15.0, "vibrational_free_energy_meV_per_atom": {"50 K": 13, "100 K": 2, "200 K": -34, "298 K": -82, "600 K": -275, "1000 K": -590}, "vibrational_entropy_J_per_K_mol_atoms": {"50 K": 12.6, "100 K": 26.1, "200 K": 42.2, "298 K": 51.9, "600 K": 69.2, "1000 K": 81.9}, "isochoric_heat_capacity_J_per_K_mol_atoms": {"50 K": 16.3, "100 K": 21.9, "200 K": 24.1, "298 K": 24.6, "600 K": 24.8, "1000 K": 24.9}, "isochoric_specific_heat_at_298_K_J_per_g_K": 0.215, "mean_on_site_force_constant_N_per_m": {"Cs": 17, "Ni": 65, "I": 49}, "rms_displacement_along_one_axis_at_298_K_Å": {"Cs": 0.187, "Ni": 0.138, "I": 0.149}, "rms_displacement_along_one_axis_at_0_K_Å": {"Cs": 0.055, "Ni": 0.051, "I": 0.047}, "rms_displacement_by_axis_at_298_K_Å": {"Cs": {"c": 0.21, "perpendicular to c": 0.174}, "Ni": {"c": 0.144, "perpendicular to c": 0.135}, "I": {"c": 0.157, "perpendicular to c": 0.145}}}, "structure": {"cell": {"a": 7.987, "c": 6.699}, "sites": [["Cs", "2c", "1/3", "2/3", 0.25], ["Ni", "2a", 0, 0, 0], ["I", "6h", 0.84, 0.68, 0.25]], "relaxed_in": "r²SCAN+U+rVV10 (U = 2.4 eV on Ni)", "starting_structure": "a measured one from the Crystallography Open Database"}, "ground_state": {"method": "r²SCAN+U+rVV10", "program": "dft", "energy_above_hull_meV_per_atom": 0, "magnetic_order": "antiferromagnetic"}, "notes_on_the_results": {"notes": ["The optical frequencies at Γ are without the shift of the longitudinal modes, which takes none above the highest.", "The zone's boundary is listed only where a wave doubles the cell. The softest mode there has 84% of its kinetic energy on I and 12% on Ni, and moves the atoms mostly along c.", "The forces are those of its calculated antiferromagnetic order at 0 K.", "The remaining notes are on the crystal's structure and ground state.", "The ground state's band edges weren't searched for again with spin–orbit coupling, so its gap with that may be too wide."]}, "run_times": {"this_property": ["r²SCAN+U+rVV10 single point, 48 runs (spin-polarised): from 23 s (20 atoms, 32 k-points) to 1.7 min (40 atoms, 16 k-points) on 16 vCPUs (AMD EPYC), summing to 49 min.", "PBEsol+U single point (20 atoms, 18 k-points, spin-polarised): 30 s on 4 vCPUs (AMD EPYC).", "PBEsol+U relaxation, 2 runs (20 atoms, spin-polarised): 14 s (18 k-points, 5 steps) and 19 s (60 k-points, 2 steps) on 16 vCPUs.", "PBEsol+U single point with band energies, 2 runs (20 atoms, 60 k-points, spin-polarised): 14 s (bands at 4 k-points) and 45 s (bands at 36 k-points) on 16 vCPUs (AMD EPYC).", "PBEsol+U DFPT permittivity and Born charges with their ground state (20 atoms, 36 k-points, further k-points of its own for the field's response, spin-polarised): 2.8 min on 16 vCPUs (AMD EPYC).", "phonopy, phonon spectrum and thermal properties from given force constants (10 atoms): 2 s on 4 vCPUs (AMD EPYC).", "phonopy, phonon density of states from given force constants (10 atoms): 2 s on 4 vCPUs (AMD EPYC).", "phonopy, phonon dispersion from given force constants (10 atoms): 2 s on 4 vCPUs (AMD EPYC).", "Together these used 14 vCPU-hours."]}}